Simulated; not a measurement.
{"material": "Hf₂Ga₃ on BeTe(110)", "family": "metallic compounds on III–V and II–VI semiconductors", "design": {"semiconductor": "BeTe", "face": "(110)", "contact": "Hf2Ga3"}, "name": "Hf₂Ga₃ on BeTe(110)", "semiconductor": "BeTe", "semiconductor_face": "(110)", "contact": "Hf2Ga3", "contact_structure": "relaxed from COD 1522706", "contact_space_group": "Fdd2", "spin": "none, so any magnetic order is left out", "terminating_element": null, "segregated_element": null, "method": "Periodic cells of alternating semiconductor and contact, each with two interfaces and its own orientation of the contact, which takes the strain. The learned potential PET-MAD chose each cell's endings and arrangement. Our DFT code then relaxed all but the semiconductor's middle in r²SCAN (PAW, 480 eV). A barrier joins r²SCAN's Fermi level to the bulk's HSE06 band edges through the electrostatic potential in that middle, with spin–orbit coupling in the valence edge. It and the interface energy are means of the cell's two interfaces. The interface energy is against the bulk semiconductor and the strained contact, whose strain energy is the learned potential's, at the chemical potentials given, which are in the middle of any range that is left free, and against the pure element for any added atoms. That with no reservoir has each cell at the potentials that favour it least, of those that the two crystals allow. A relaxation has settled once its forces are under 0.12 eV/Å and the next step promises under 0.03 eV, or once they are under 0.35 eV/Å and two steps have gained under 0.03 eV.", "check_against_measurements": {"summary": "This method failed its comparison with measurements on such contacts. Against 47 published barriers of cleanly laid contacts on III–V crystals, nearly all pure metals and two on an antimony-covered face, it was 0.30 eV off (root mean square), and 0.19 eV too low on average. The difference between two contacts on one crystal was 0.22 eV off, which is worse than the 0.17 eV of predicting none, though the difference between two semiconductors under one metal did beat that. These compounds, the ordered alloys and interface energies are unchecked. So these values are this method's, and aren't known to be a real contact's.", "properties": {}}, "notes": ["every interface is clean and at 0 K; the search lets the outer 3 to 4 Å of each crystal mix, which for a reactive metal can take up most or all of the contact, as that may be only 11 Å thick", "the search is short and can miss the lowest arrangement, and the barriers have no image lowering or band bending", "the k-mesh is shifted to leave out the zone's centre, so states at a band's very edge aren't sampled; a negative barrier means that the Fermi level lies in the band, and its size is rough", "VASP supplied the band edges' small steps from the k-mesh to the true extrema, and the spin–orbit shift", "the comparison with measurements above has no II–VI crystal; in a separate one, electron barriers on ZnS, ZnTe and CdTe were nearly 0.4 eV too low"], "caution": "Some of these results are doubtful; see the notes after them.", "electron_barrier_eV": 1.78, "hole_barrier_eV": 0.63, "hse06_band_gap_eV": 2.41, "interface_energy_J_per_m2": 0.84, "interface_energy_with_no_reservoir_J_per_m2": 1.27, "values_are": "means over the cells", "cells_without_a_result": 0, "barrier_standard_error_eV": 0.1, "barrier_standard_error_is": "from the 0.14 eV by which such a contact's cells usually scatter", "chemical_potentials_against_the_elements_eV": {"Be": -0.47, "Te": -0.47, "Hf": -0.7, "Ga": -0.47}, "cells": [{"contact_face": "(110)", "contact_strains_percent": [4.0, -3.2], "area_angstrom2": 45.3, "formula": "Be26Ga21Hf15Te30", "electron_barrier_eV": 1.76, "hole_barrier_eV": 0.65, "interface_energy_J_per_m2": 0.8, "k_mesh": [6, 4, 1], "largest_force_eV_per_angstrom": 0.08, "relaxation_settled": true, "thickest_mixed_layer_angstrom": 0.0, "contact_atoms": 36, "contact_atoms_over_3.6_angstrom_from_the_semiconductors": 23, "structure_from_the_learned_potential": {"lattice_angstrom": [[0.0, 5.66, 0.0], [-8.005, 0.0, 0.0], [0.003, -1.947, 43.292]], "species": ["Ga", "Ga", "Ga", "Ga", "Hf", "Ga", "Hf", "Hf", "Ga", "Ga", "Te", "Te", "Te", "Be", "Te", "Be", "Te", "Te", "Be", "Be", "Be", "Be", "Te", "Te", "Te", "Te", "Be", "Be", "Te", "Te", "Be", "Be", "Te", "Te", "Be", "Be", "Te", "Te", "Be", "Be", "Te", "Te", "Be", "Be", "Te", "Te", "Be", "Be", "Te", "Te", "Be", "Be", "Te", "Te", "Be", "Be", "Be", "Te", "Be", "Te", "Be", "Be", "Te", "Te", "Te", "Te", "Hf", "Ga", "Hf", "Hf", "Ga", "Hf", "Ga", "Ga", "Ga", "Ga", "Hf", "Ga", "Hf", "Hf", "Ga", "Hf", "Ga", "Ga", "Ga", "Ga", "Hf", "Ga", "Hf", "Hf", "Ga", "Hf"], "cartesian_positions_angstrom": [[-1.305, 0.555, -18.09], [-3.732, 5.49, -17.8], [-7.668, 3.984, -17.824], [-6.199, 0.489, -17.499], [-5.224, 3.354, -16.726], [-2.923, 1.942, -16.372], [-0.032, 1.924, -16.064], [-1.978, 4.702, -15.79], [-7.26, 4.772, -15.226], [-4.559, 5.036, -14.562], [-5.839, 1.798, -14.188], [-1.845, 1.442, -13.951], [-7.975, 4.295, -12.098], [-6.02, 2.876, -11.945], [-4.013, 4.242, -11.935], [-1.963, 2.916, -11.894], [-6.013, 1.409, -10.015], [-1.981, 1.415, -9.991], [0.011, 5.631, -10.039], [-4.002, 5.704, -9.976], [-6.007, 2.829, -8.005], [-1.99, 2.836, -7.991], [0.005, 4.247, -8.012], [-3.998, 4.244, -8.006], [-6.004, 1.415, -6.004], [-2.001, 1.415, -6.004], [-4.002, 0.0, -6.004], [0.0, 0.0, -6.004], [-4.002, 4.245, -4.002], [0.0, 4.245, -4.002], [-2.001, 2.83, -4.002], [-6.004, 2.83, -4.002], [-2.001, 1.415, -2.001], [-6.004, 1.415, -2.001], [0.0, 0.0, -2.001], [-4.002, 0.0, -2.001], [0.0, 4.245, 0.0], [-4.002, 4.245, 0.0], [-6.004, 2.83, 0.0], [-2.001, 2.83, 0.0], [-6.004, 1.415, 2.001], [-2.001, 1.415, 2.001], [-4.002, 0.0, 2.001], [0.0, 0.0, 2.001], [-4.002, 4.245, 4.002], [0.0, 4.245, 4.002], [-2.001, 2.83, 4.002], [-6.004, 2.83, 4.002], [-2.001, 1.415, 6.004], [-6.004, 1.415, 6.004], [0.0, 0.0, 6.004], [-4.002, 0.0, 6.004], [-8.005, 4.245, 8.023], [-4.003, 4.249, 8.028], [-2.002, 2.838, 7.978], [-6.005, 2.833, 7.993], [-0.006, 5.656, 10.038], [-2.004, 1.434, 9.97], [-4.01, 5.678, 10.032], [-6.009, 1.397, 9.985], [-5.996, 2.928, 11.832], [-1.993, 2.918, 11.9], [-7.967, 4.299, 12.103], [-4.032, 4.29, 12.103], [-1.838, 1.288, 13.702], [-6.17, 1.626, 14.056], [-5.464, 4.364, 14.84], [-3.104, 3.062, 15.342], [-0.324, 2.816, 15.718], [-2.323, 5.684, 16.117], [-7.562, 5.548, 16.201], [-5.129, 1.397, 16.812], [-4.273, 4.32, 17.47], [-2.601, 2.18, 17.754], [-6.601, 3.512, 17.803], [-0.944, 4.293, 18.146], [-0.068, 1.367, 18.718], [-5.698, 5.697, 19.242], [-2.914, 5.667, 19.557], [-4.817, 2.832, 19.841], [-2.029, 2.872, 20.189], [-7.644, 4.209, 20.68], [-6.756, 1.455, 21.306], [-1.151, 0.659, 21.624], [-5.14, 4.92, 21.659], [-3.541, 1.45, 21.965], [-2.631, 4.217, 22.643], [-0.256, 2.844, 23.084], [-5.469, 2.807, 23.441], [-7.388, 5.613, 23.649], [-4.606, 5.695, 24.096], [-2.204, 1.41, 24.551]]}, "structure_relaxed_in_r2scan": {"lattice_angstrom": [[0.0, 5.66, 0.0], [-8.005, 0.0, 0.0], [-0.008, -1.938, 43.278]], "species": ["Ga", "Ga", "Ga", "Ga", "Hf", "Ga", "Hf", "Hf", "Ga", "Ga", "Te", "Te", "Te", "Be", "Te", "Be", "Te", "Te", "Be", "Be", "Be", "Be", "Te", "Te", "Te", "Te", "Be", "Be", "Te", "Te", "Be", "Be", "Te", "Te", "Be", "Be", "Te", "Te", "Be", "Be", "Te", "Te", "Be", "Be", "Te", "Te", "Be", "Be", "Te", "Te", "Be", "Be", "Te", "Te", "Be", "Be", "Be", "Te", "Be", "Te", "Be", "Be", "Te", "Te", "Te", "Te", "Hf", "Ga", "Hf", "Hf", "Ga", "Hf", "Ga", "Ga", "Ga", "Ga", "Hf", "Ga", "Hf", "Hf", "Ga", "Hf", "Ga", "Ga", "Ga", "Ga", "Hf", "Ga", "Hf", "Hf", "Ga", "Hf"], "cartesian_positions_angstrom": [[-1.248, 0.501, -18.081], [-3.679, 5.5, -17.831], [-7.662, 3.957, -17.856], [-6.191, 0.463, -17.481], [-5.198, 3.375, -16.711], [-2.881, 1.929, -16.409], [-0.011, 1.923, -16.04], [-1.948, 4.629, -15.776], [-7.216, 4.764, -15.323], [-4.592, 5.004, -14.551], [-5.787, 1.795, -14.193], [-1.886, 1.449, -13.966], [-8.006, 4.297, -12.074], [-6.032, 2.882, -11.938], [-4.036, 4.262, -11.936], [-1.987, 2.934, -11.879], [-6.031, 1.408, -10.01], [-2.0, 1.419, -9.988], [-0.007, 5.633, -10.03], [-4.018, 5.712, -9.974], [-6.016, 2.831, -8.008], [-2.001, 2.839, -7.992], [-0.005, 4.25, -8.004], [-4.01, 4.249, -8.005], [-6.004, 1.415, -6.004], [-2.001, 1.415, -6.004], [-4.002, 0.0, -6.004], [0.0, 0.0, -6.004], [-4.002, 4.245, -4.002], [0.0, 4.245, -4.002], [-2.001, 2.83, -4.002], [-6.004, 2.83, -4.002], [-2.001, 1.415, -2.001], [-6.004, 1.415, -2.001], [0.0, 0.0, -2.001], [-4.002, 0.0, -2.001], [0.0, 4.245, 0.0], [-4.002, 4.245, 0.0], [-6.004, 2.83, 0.0], [-2.001, 2.83, 0.0], [-6.004, 1.415, 2.001], [-2.001, 1.415, 2.001], [-4.002, 0.0, 2.001], [0.0, 0.0, 2.001], [-4.002, 4.245, 4.002], [0.0, 4.245, 4.002], [-2.001, 2.83, 4.002], [-6.004, 2.83, 4.002], [-2.001, 1.415, 6.004], [-6.004, 1.415, 6.004], [0.0, 0.0, 6.004], [-4.002, 0.0, 6.004], [-8.012, 4.249, 8.011], [-4.006, 4.25, 8.018], [-2.007, 2.837, 7.984], [-6.01, 2.837, 7.991], [-0.01, 5.652, 10.033], [-2.013, 1.424, 9.972], [-4.024, 5.676, 10.026], [-6.017, 1.4, 9.97], [-6.017, 2.906, 11.839], [-1.985, 2.933, 11.881], [-7.976, 4.296, 12.085], [-4.044, 4.285, 12.081], [-1.89, 1.316, 13.745], [-6.15, 1.642, 14.042], [-5.476, 4.408, 14.868], [-3.081, 3.107, 15.392], [-0.323, 2.786, 15.801], [-2.235, 5.709, 16.195], [-7.463, 5.536, 16.303], [-5.115, 1.441, 16.781], [-4.262, 4.339, 17.477], [-2.624, 2.184, 17.807], [-6.585, 3.491, 17.855], [-0.959, 4.251, 18.177], [-0.086, 1.36, 18.734], [-5.717, 5.702, 19.209], [-2.93, 5.665, 19.559], [-4.795, 2.815, 19.857], [-2.015, 2.858, 20.248], [-7.635, 4.21, 20.689], [-6.705, 1.414, 21.311], [-1.134, 0.682, 21.605], [-5.126, 4.91, 21.642], [-3.563, 1.424, 21.965], [-2.61, 4.239, 22.642], [-0.262, 2.814, 23.044], [-5.471, 2.802, 23.434], [-7.381, 5.585, 23.627], [-4.621, 5.692, 24.096], [-2.222, 1.369, 24.547]]}}, {"contact_face": "(110)", "contact_strains_percent": [4.0, -3.2], "area_angstrom2": 45.3, "formula": "Be22Ga22Hf14Te26", "electron_barrier_eV": 1.8, "hole_barrier_eV": 0.61, "interface_energy_J_per_m2": 0.88, "k_mesh": [6, 4, 1], "largest_force_eV_per_angstrom": 0.091, "relaxation_settled": true, "thickest_mixed_layer_angstrom": 0.0, "contact_atoms": 36, "contact_atoms_over_3.6_angstrom_from_the_semiconductors": 24, "structure_from_the_learned_potential": {"lattice_angstrom": [[0.0, 5.66, 0.0], [-8.005, 0.0, 0.0], [-2.188, 2.818, 39.511]], "species": ["Hf", "Ga", "Hf", "Ga", "Ga", "Ga", "Ga", "Hf", "Te", "Te", "Te", "Te", "Be", "Be", "Be", "Be", "Te", "Te", "Te", "Te", "Be", "Be", "Te", "Te", "Be", "Be", "Te", "Te", "Be", "Be", "Te", "Te", "Be", "Be", "Te", "Te", "Be", "Be", "Te", "Te", "Be", "Be", "Te", "Te", "Be", "Be", "Te", "Te", "Be", "Be", "Be", "Be", "Te", "Te", "Te", "Te", "Hf", "Ga", "Ga", "Ga", "Ga", "Hf", "Ga", "Hf", "Hf", "Ga", "Hf", "Ga", "Ga", "Ga", "Ga", "Hf", "Ga", "Hf", "Hf", "Ga", "Hf", "Ga", "Ga", "Ga", "Ga", "Hf", "Ga", "Hf"], "cartesian_positions_angstrom": [[-7.354, 4.15, -15.844], [-2.11, 4.125, -15.364], [-4.584, 2.846, -14.886], [-5.637, 5.66, -14.237], [-3.176, 0.578, -14.011], [-7.051, 2.136, -13.813], [-0.51, 5.699, -13.643], [-1.698, 2.72, -12.964], [-4.016, 4.247, -12.205], [-7.84, 4.223, -11.597], [-2.03, 1.434, -10.187], [-5.994, 1.487, -10.047], [-4.069, 5.71, -9.965], [-7.981, 0.156, -9.763], [-2.016, 2.812, -8.068], [-5.976, 2.803, -8.021], [-3.993, 4.247, -8.027], [-0.002, 4.218, -7.947], [-6.004, 1.415, -6.004], [-2.001, 1.415, -6.004], [-4.002, 0.0, -6.004], [0.0, 0.0, -6.004], [-4.002, 4.245, -4.002], [0.0, 4.245, -4.002], [-2.001, 2.83, -4.002], [-6.004, 2.83, -4.002], [-2.001, 1.415, -2.001], [-6.004, 1.415, -2.001], [0.0, 0.0, -2.001], [-4.002, 0.0, -2.001], [0.0, 4.245, 0.0], [-4.002, 4.245, 0.0], [-6.004, 2.83, 0.0], [-2.001, 2.83, 0.0], [-6.004, 1.415, 2.001], [-2.001, 1.415, 2.001], [-4.002, 0.0, 2.001], [0.0, 0.0, 2.001], [-4.002, 4.245, 4.002], [0.0, 4.245, 4.002], [-2.001, 2.83, 4.002], [-6.004, 2.83, 4.002], [-2.001, 1.415, 6.004], [-6.004, 1.415, 6.004], [0.0, 0.0, 6.004], [-4.002, 0.0, 6.004], [-8.001, 4.219, 7.948], [-4.011, 4.247, 8.028], [-2.029, 2.803, 8.021], [-5.99, 2.812, 8.067], [-0.023, 0.153, 9.768], [-3.94, 5.712, 9.964], [-2.012, 1.484, 10.048], [-5.975, 1.438, 10.184], [-0.176, 4.221, 11.599], [-3.982, 4.243, 12.192], [-6.306, 2.724, 12.961], [-7.487, 5.686, 13.64], [-0.945, 2.119, 13.834], [-4.832, 0.575, 13.992], [-2.374, 5.652, 14.234], [-3.422, 2.834, 14.885], [-5.891, 4.125, 15.356], [-0.65, 4.144, 15.845], [-6.703, 1.316, 16.025], [-1.482, 1.334, 16.415], [-3.857, 5.561, 16.794], [-4.769, 2.686, 17.47], [-2.39, 3.469, 17.867], [-6.374, 4.856, 17.801], [-7.98, 2.668, 18.171], [-0.868, 5.57, 18.801], [-3.258, 1.264, 19.24], [-6.031, 1.301, 19.621], [-4.158, 4.13, 19.893], [-6.93, 4.091, 20.266], [-1.318, 2.741, 20.709], [-2.209, 5.495, 21.338], [-7.804, 0.634, 21.638], [-3.82, 2.021, 21.703], [-5.424, 5.511, 22.04], [-6.339, 2.726, 22.713], [-0.705, 4.167, 23.097], [-3.487, 4.138, 23.481]]}, "structure_relaxed_in_r2scan": {"lattice_angstrom": [[0.0, 5.66, 0.0], [-8.005, 0.0, 0.0], [-2.172, 2.804, 39.496]], "species": ["Hf", "Ga", "Hf", "Ga", "Ga", "Ga", "Ga", "Hf", "Te", "Te", "Te", "Te", "Be", "Be", "Be", "Be", "Te", "Te", "Te", "Te", "Be", "Be", "Te", "Te", "Be", "Be", "Te", "Te", "Be", "Be", "Te", "Te", "Be", "Be", "Te", "Te", "Be", "Be", "Te", "Te", "Be", "Be", "Te", "Te", "Be", "Be", "Te", "Te", "Be", "Be", "Be", "Be", "Te", "Te", "Te", "Te", "Hf", "Ga", "Ga", "Ga", "Ga", "Hf", "Ga", "Hf", "Hf", "Ga", "Hf", "Ga", "Ga", "Ga", "Ga", "Hf", "Ga", "Hf", "Hf", "Ga", "Hf", "Ga", "Ga", "Ga", "Ga", "Hf", "Ga", "Hf"], "cartesian_positions_angstrom": [[-7.397, 4.218, -15.878], [-2.154, 4.157, -15.371], [-4.548, 2.825, -14.867], [-5.658, 5.695, -14.328], [-3.188, 0.52, -13.939], [-7.077, 2.226, -13.909], [-0.4, 5.766, -13.67], [-1.746, 2.752, -12.945], [-4.044, 4.223, -12.163], [-7.831, 4.24, -11.646], [-2.023, 1.422, -10.16], [-5.994, 1.47, -10.051], [-4.05, 5.735, -9.914], [-7.984, 0.134, -9.768], [-2.012, 2.816, -8.049], [-5.985, 2.794, -8.023], [-3.996, 4.234, -8.02], [-0.006, 4.218, -7.946], [-6.004, 1.415, -6.004], [-2.001, 1.415, -6.004], [-4.002, 0.0, -6.004], [0.0, 0.0, -6.004], [-4.002, 4.245, -4.002], [0.0, 4.245, -4.002], [-2.001, 2.83, -4.002], [-6.004, 2.83, -4.002], [-2.001, 1.415, -2.001], [-6.004, 1.415, -2.001], [0.0, 0.0, -2.001], [-4.002, 0.0, -2.001], [0.0, 4.245, 0.0], [-4.002, 4.245, 0.0], [-6.004, 2.83, 0.0], [-2.001, 2.83, 0.0], [-6.004, 1.415, 2.001], [-2.001, 1.415, 2.001], [-4.002, 0.0, 2.001], [0.0, 0.0, 2.001], [-4.002, 4.245, 4.002], [0.0, 4.245, 4.002], [-2.001, 2.83, 4.002], [-6.004, 2.83, 4.002], [-2.001, 1.415, 6.004], [-6.004, 1.415, 6.004], [0.0, 0.0, 6.004], [-4.002, 0.0, 6.004], [-8.0, 4.215, 7.945], [-4.011, 4.23, 8.019], [-2.021, 2.792, 8.023], [-5.996, 2.812, 8.05], [-0.024, 0.128, 9.769], [-3.958, 5.731, 9.912], [-2.015, 1.466, 10.05], [-5.986, 1.414, 10.161], [-0.186, 4.23, 11.642], [-3.967, 4.212, 12.163], [-6.27, 2.745, 12.944], [-7.612, 5.746, 13.67], [-0.936, 2.205, 13.913], [-4.83, 0.508, 13.937], [-2.362, 5.679, 14.328], [-3.468, 2.808, 14.866], [-5.863, 4.142, 15.37], [-0.623, 4.199, 15.88], [-6.711, 1.315, 16.038], [-1.504, 1.371, 16.44], [-3.852, 5.568, 16.818], [-4.783, 2.7, 17.47], [-2.38, 3.444, 17.896], [-6.367, 4.853, 17.812], [-7.936, 2.708, 18.163], [-0.864, 5.58, 18.786], [-3.246, 1.272, 19.223], [-6.02, 1.304, 19.599], [-4.173, 4.132, 19.899], [-6.946, 4.1, 20.274], [-1.322, 2.747, 20.712], [-2.256, 5.534, 21.334], [-7.811, 0.611, 21.604], [-3.824, 2.019, 21.686], [-5.408, 5.527, 22.027], [-6.339, 2.735, 22.68], [-0.683, 4.195, 23.058], [-3.48, 4.138, 23.46]]}}], "notes_on_the_results": {"notes": ["in cells 1 and 2 the two interfaces together are rich in the semiconductor's anions, as the search could choose among a face's endings and add atoms; a real contact with fewer to draw on could have another barrier", "the search could add or remove atoms at the chemical potentials given, as if from a reservoir, and the interface energy includes what that gained; had the two crystals been their only source, with pure elements left over, the same cells would give 1.27 J/m², or less if those elements reacted in turn"]}, "run_times": ["structure search with the learned potential PET-MAD, 2 runs (84 to 92 atoms): 267 to 273 s each on 16 vCPUs (Intel Xeon).", "r²SCAN relaxation in our DFT code, 2 runs (84 to 92 atoms): 79 to 107 s each on 16 vCPUs (AMD EPYC, Intel Xeon).", "r²SCAN single point in our DFT code (92 atoms): 558 s on 16 vCPUs (AMD EPYC).", "r²SCAN single point in our DFT code (84 atoms): 124 s on 16 vCPUs (Intel Xeon)."]}